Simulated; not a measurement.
{"formula": "C10H8Cl2CuN2", "space_group": "P-1", "property": "magnetic ground state among collinear orders", "method": {"name": "r²SCAN+rVV10", "program": "dft", "known_error": "On insulators without a U in our tests, it told rightly whether a magnet has a net moment or is an antiferromagnet in 124 of 135, missed measured ordered moments by 0.4 μB on average, and gave an order to 9 of 22 that really have none. Its competing phases and elements may have used any of our builds. Put on one zero, their energies agreed within 0.13 meV per atom in nine of ten, but about one magnetic run in fifty ended in another state."}, "notes": ["The moments are spins alone, and a site's is that within a sphere whose radius is about 0.4 of its atom's shortest bond.", "A label such as N1 counts that element's sites, in the structure's order.", "r²SCAN binds monovalent Cu in halides too weakly against divalent Cu and the metal, by 0.3 to 0.5 eV for each Cu atom in our tests against measurement. So it makes the real CuCl, CuBr and CuI unstable, and halides with less Cu too stable.", "Without a U, the gap in r²SCAN+rVV10 of a compound with moments on an open d shell can be several times too narrow."], "caution": "Some of these results are doubtful; see the notes after them.", "structure": {"cell": {"a": 7.118, "b": 8.931, "c": 9.167, "alpha": 114.56, "beta": 104.99, "gamma": 97.96}, "sites": [["N", "2i", 0.0671, 0.1787, 0.3406], ["N", "2i", 0.3623, 0.3199, 0.6359], ["H", "2i", 0.1322, 0.3082, 0.9633], ["H", "2i", 0.1281, 0.8047, 0.3231], ["H", "2i", 0.137, 0.788, 0.8385], ["H", "2i", 0.2795, 0.1041, 0.0441], ["H", "2i", 0.2883, 0.6089, -0.0008], ["H", "2i", 0.3258, 0.9148, 0.5716], ["H", "2i", 0.411, 0.9308, 0.143], ["H", "2i", 0.4468, 0.4588, 0.1566], ["Cu", "2i", 0.2251, 0.4266, 0.4987], ["C", "2i", 0.0826, 0.8833, 0.8095], ["C", "2i", 0.0683, 0.8918, 0.2829], ["C", "2i", 0.0804, 0.1716, 0.8762], ["C", "2i", 0.1395, 0.0682, 0.3887], ["C", "2i", 0.1601, 0.0577, 0.9218], ["C", "2i", 0.2987, 0.1472, 0.5573], ["C", "2i", 0.3792, 0.0536, 0.6338], ["C", "2i", 0.4057, 0.6813, 0.1249], ["C", "2i", 0.4722, 0.8589, 0.2047], ["C", "2i", 0.4925, 0.5969, 0.2099], ["Cl", "2i", 0.055, 0.52, 0.3215], ["Cl", "2i", 0.4501, 0.6888, 0.672]], "relaxed_in": "r²SCAN+rVV10", "starting_structure": "a measured one from the Crystallography Open Database"}, "values": {"magnetic_order": "ferromagnetic", "kind_of_order_is_decided_in_this_method": false, "net_moment_μB_per_formula_unit": 1.0, "magnetisation_T": 0.047, "site_moments_μB": {"N1": 0.05, "N2": 0.06, "Cu": 0.62, "Cl1": 0.08, "Cl2": 0.08}, "list_of_orders": [{"order": "spins opposed in none of the Cu–Cu pairs at 3.63 Å, all at 3.94 Å and all at 7.86 Å", "energy_meV_per_magnetic_atom": -0.9}, {"order": "spins opposed in all of the Cu–Cu pairs at 3.63 Å, none at 3.94 Å and none at 7.86 Å", "energy_meV_per_magnetic_atom": -0.8}, {"order": "spins opposed in none of the Cu–Cu pairs at 3.63 Å, all at 3.94 Å and none at 7.86 Å", "energy_meV_per_magnetic_atom": -0.8}, {"order": "spins opposed in all of the Cu–Cu pairs at 3.63 Å, none at 3.94 Å and all at 7.86 Å", "energy_meV_per_magnetic_atom": -0.7}, {"order": "parallel spins", "energy_meV_per_magnetic_atom": 0}]}, "ground_state": {"method": "r²SCAN+rVV10", "program": "dft", "energy_above_hull_meV_per_atom": 247}, "notes_on_the_results": {"notes": ["By their coarse meshes of k-points, the list's energies can be several meV off.", "The lowest orders that were compared lie within 1 meV per magnetic atom of each other, so in this method the crystal would order only below about 10 K, if at all, unless other pairs of spins couple more strongly.", "The magnetic order is undecided, since the lowest states are too close to rank with confidence. One of them has opposed spins and no net moment, and the values are for another.", "No state is clearly lower than this one, of those found from 17 collinear starts. The list's distances and energies, per Cu, are from rougher runs with fewer k-points, on the structure relaxed from parallel spins. With the full k-points, and relaxed only where that promised a gain, the best other state lies 0.6 meV per Cu lower. That is so slight that parallel spins are shown by convention. The gap depends on the order: in r²SCAN+rVV10 and on the same k-points, another state, with opposed spins and no net moment, has a gap that is 0.12 eV wider. The list leaves out further states, from −0.6 up."]}}